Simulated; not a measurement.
{"formula": "Y3ZnGa3Ge2", "space_group": "P-62m", "property": "orbital make-up of the electronic states", "method": {"name": "r²SCAN, with Löwdin's projections of the states", "program": "our DFT code", "known_error": "In our tests on 61 crystals, our DFT code and VASP agreed within 0.05 eV on a centre and 1 point on a share nine times in ten, but another choice of orbitals often changes a share by 10 to 60% of itself, and typically moves a centre by 0.1 eV, or by 0.3 for an early metal's d and 0.7 for a metal's p."}, "notes": ["Our DFT code projects the states on free atoms' orbitals, made orthogonal by Löwdin's method, and our own script averages over energy, so counts and shares are approximate.", "A shell's centre is the mean energy of the middle 80% of its filled states, over all its element's atoms, and its marks are the means around their 10% and 90% points. Its count includes its share of the bonds, so a formally empty shell has one too.", "In our tests against measurement (in arXiv:1505.05245 and arXiv:2007.11150), r²SCAN put the d states of Zn and Cd 1.6 to 3.2 eV too high.", "Energies are from the Fermi level, and states are counted down to −17 eV. A shell may have gaps between its marks, so its centre is a mean and needn't be a level. Weight in a distant band can pull a mark far out, and the centre too.", "Densities of states are of both spins, and are converged to about 5%, except beside narrow peaks and in dips. Those at the Fermi level are averaged over about 0.1 eV, so beside a steep edge they take in its tail.", "The rest of the states lies in shells that aren't named, such as most elements' outer s, or in no orbital, as between the atoms. Most metals' empty p shells aren't projected on, so their neighbours' counts and shares take in part of that weight.", "The d shell of Y is wide enough to take in part of the neighbours' states, so its weight in the filled states and at the Fermi level can be too high."], "structure": {"cell": {"a": 7.097, "c": 4.122}, "sites": [["Y", "3f", 0.3979, 0, 0], ["Zn", "1a", 0, 0, 0], ["Ga", "3g", 0.7561, 0, 0.5], ["Ge", "2d", "1/3", "2/3", 0.5]], "relaxed_in": "r²SCAN", "starting_structure": "a calculated one from the Alexandria database"}, "values": {"filled_shells": {"Y 4d": {"electrons_per_atom": 2.2, "centre_eV": -2.72, "lower_mark_eV": -7.8, "upper_mark_eV": -0.4}, "Zn 3d": {"electrons_per_atom": 9.9, "centre_eV": -8.15, "lower_mark_eV": -8.3, "upper_mark_eV": -7.9}, "Ga 4s": {"electrons_per_atom": 1.2, "centre_eV": -6.62, "lower_mark_eV": -10.0, "upper_mark_eV": -1.9}, "Ga 4p": {"electrons_per_atom": 2.3, "centre_eV": -3.57, "lower_mark_eV": -8.5, "upper_mark_eV": -1.0}, "Ge 4s": {"electrons_per_atom": 1.3, "centre_eV": -8.98, "lower_mark_eV": -10.4, "upper_mark_eV": -4.5}, "Ge 4p": {"electrons_per_atom": 2.9, "centre_eV": -3.02, "lower_mark_eV": -6.3, "upper_mark_eV": -1.2}}, "states_at_the_fermi_level_per_eV_per_atom": 0.31, "mean_states_per_eV_per_atom_in_ranges_from_the_fermi_level": {"−1.5 to 0 eV": 0.33, "−0.3 to 0 eV": 0.33, "0 to 0.3 eV": 0.29, "0 to 1.5 eV": 0.49}, "shares_at_the_fermi_level_percent": {"Y 4d": 59, "Ga 4p": 18, "Ge 4p": 13, "Ga 4s": 4, "Ge 4s": 1, "Zn 3d": 1, "the rest": 5}, "states_at_the_fermi_level_per_eV_per_atom_of_its_element": {"Y 4d": 0.55, "Zn 3d": 0.017, "Ga 4s": 0.035, "Ga 4p": 0.17, "Ge 4s": 0.009, "Ge 4p": 0.18}}, "ground_state": {"method": "r²SCAN", "program": "our DFT code", "energy_above_hull_meV_per_atom": 86, "magnetic_order": "none"}, "notes_on_the_results": {"notes": ["Within 1.5 eV of the Fermi level the density of states, per eV and atom and averaged over about 0.1 eV, is highest (0.78) at the upper end of that range. Within 1.5 eV of the Fermi level it is lowest (0.22) at −1.25 eV."]}, "run_times": {"this_property": ["Our DFT code, r²SCAN single point with density of states (9 atoms, 324 k-points, 1,936-point k-mesh for the density of states): 27 s on 16 vCPUs (AMD EPYC)."]}}